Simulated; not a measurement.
{"formula": "SrPdAu11", "space_group": "C2/m", "property": "Bader charges", "method": {"name": "r²SCAN, with Bader's analysis of the density", "program": "our DFT code", "known_error": "In our tests on over 100 crystals, our DFT code's and VASP's mean charges of an element differed by 0.01 e in the median, and by about 0.3 e at most, in perchlorates, where our DFT code's match a calculation with all the electrons."}, "notes": ["Sites are numbered by element in the order of the structure's list, and are given only where an element's atoms differ by 0.05 e or more.", "A Bader charge is not an oxidation state: in a salt it's usually smaller, and in an alloy it also counts how the atoms share the space.", "Our own script averages the atoms' charges, and gives any maximum of the density on a bond between two like atoms of a non-metal or metalloid to those atoms.", "Electrons between the atoms, as in an electride, count as an atom's unless the density has a maximum there.", "The values leave out spin–orbit coupling."], "values": {"mean_charges_e": {"Sr": 1.52, "Pd": -0.01, "Au": -0.14}, "charges_of_unlike_sites_e": {"Au1": -0.13, "Au2": -0.11, "Au3": -0.17, "Au4": -0.12}, "mean_basin_volumes_Å3": {"Sr": 18.0, "Pd": 15.9, "Au": 19.6}}, "structure": {"cell": {"a": 5.682, "b": 13.343, "c": 7.106, "beta": 112.26}, "sites": [["Sr", "2a", 0, 0, 0], ["Pd", "2c", 0, 0, 0.5], ["Au", "2d", 0, 0.5, 0.5], ["Au", "4e", 0.25, 0.25, 0], ["Au", "8j", 0.1103, 0.392, 0.2183], ["Au", "8j", 0.1571, 0.1722, 0.3523]], "relaxed_in": "r²SCAN", "starting_structure": "a calculated one from the Alexandria database"}, "ground_state": {"method": "r²SCAN", "program": "our DFT code", "energy_above_hull_meV_per_atom": 12, "magnetic_order": "none"}, "run_times": {"this_property": ["Our DFT code, r²SCAN single point with Bader charges (13 atoms, 420 k-points): 23 s on 16 vCPUs (AMD EPYC)."]}}